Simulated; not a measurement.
{"formula": "Sc2VCo2", "space_group": "C2/c", "property": "Bader charges", "method": {"name": "r²SCAN, with Bader's analysis of the density", "program": "our DFT code", "known_error": "In our tests on over 100 crystals, our DFT code's and VASP's mean charges of an element differed by 0.01 e in the median, and by about 0.3 e at most, in perchlorates, where our DFT code's match a calculation with all the electrons."}, "notes": ["A Bader charge is not an oxidation state: in a salt it's usually smaller, and in an alloy it also counts how the atoms share the space.", "Our own script averages the atoms' charges, and gives any maximum of the density on a bond between two like atoms of a non-metal or metalloid to those atoms.", "Electrons between the atoms, as in an electride, count as an atom's unless the density has a maximum there.", "The remaining notes are on the crystal's structure and ground state.", "r²SCAN puts the magnetic metals Cr, Fe and Co too low in energy beside many of their compounds, so one that has been made can seem unstable, most of all where that element is among its competing phases."], "caution": "The crystal's structure or ground state is in some doubt; see the notes after the results.", "values": {"mean_charges_e": {"Sc": 1.48, "V": 0.26, "Co": -1.61}, "mean_basin_volumes_Å3": {"Sc": 11.6, "V": 15.6, "Co": 20.4}}, "structure": {"cell": {"a": 8.895, "b": 5.233, "c": 6.979, "beta": 101.59}, "sites": [["Sc", "8f", 0.1476, 0.1271, 0.1472], ["V", "4e", 0, 0.6053, 0.25], ["Co", "8f", 0.1368, 0.3594, 0.5005]], "relaxed_in": "r²SCAN", "starting_structure": "a calculated one from the Alexandria database"}, "ground_state": {"method": "r²SCAN", "program": "our DFT code", "energy_above_hull_meV_per_atom": 116, "magnetic_order": "ferrimagnetic", "kind_of_order_is_decided_in_this_method": false}, "notes_on_the_results": {"notes": ["The remaining notes are on the crystal's structure and ground state.", "The magnetic order is undecided, since the lowest states are too close to rank with confidence. DFT often gives a metal weak moments that the real one lacks, so this one's may not be real."]}, "run_times": {"this_property": ["Our DFT code, r²SCAN single point with Bader charges (10 atoms, 600 k-points, spin-polarised): 93 s on 16 vCPUs (AMD EPYC)."]}}